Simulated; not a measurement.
{"material": "amorphous Zn₅₃Ga₄₇ oxide", "family": "amorphous oxide semiconductors", "design": {"base": "Zn", "second": "Ga", "second_percent": 47, "third": null, "third_percent": 0, "fourth": null, "fourth_percent": 0}, "nominal_atomic_percent": {"Ga": 21.03, "O": 55.26, "Zn": 23.71}, "method": "One cell of this glass, which learned potentials quenched from the melt and DFT then relaxed. One cell's values scatter about the glass's. Springs kept the hot anions from pairing. So fast a quench leaves more disorder than a real glass has, and the composition may really crystallise or unmix. VASP then calculated the cells in r²SCAN+rVV10 at one k-point, without spin. A cell counts as relaxed if no force is over 0.15 eV/Å. A learned potential proposes how the ions follow a strain or a field, and directions in which it slides are pinned. That can leave one cell's modulus a fifth too high. The moduli are Voigt's averages, an upper bound. Neighbours are counted within 1.32 times the cation's usual distance to its three nearest anions, and their means are over the cations. The mean bond length averages each kind of bond's median. The formation energy is from the elements' crystals and molecules, whose runs had their own cutoff and k-meshes, with no correction. The electrons' responses are plain r²SCAN's. The spectrum is of independent electrons on a finer mesh, with the empty bands raised by HSE06's shift. Tauc's line is fitted where α is 30,000 to 200,000 per cm, and no gap is given where it ends well below the cells' lowest transitions. The index is at 633 nm, from ε∞ in a finite field, with that spectrum's dispersion.", "check_against_measurements": {"summary": "Against measurements on dense films and bulk glasses of oxides and oxynitrides, this method's mean error, and its root-mean-square error in a change, were: density 1% low and 5% (45 cases); Young's modulus 18% low and 21% (29 cases); index 1% high and 3% (34 cases); dielectric constant κ 3% low and 37% (76 cases); Tauc gap 13% low and 23% (31 cases, and 1 with no value). Over amorphous materials of all sorts, they were 1% high and 2% for 50 bond lengths, and 1% high and 13% for 53 coordination numbers. No formation energy or thermal conductivity was compared.", "properties": {"density": {"bar": "met", "least_change_taken_as_resolved": "12%"}, "Young's modulus": {"bar": "missed, with an error in a change of 21% (23% among films), against a bar of 11% and 64% for predicting no change", "least_change_taken_as_resolved": "26%"}, "refractive index": {"bar": "missed, with an error in a change of 4.1% among films, against a bar of 3.5% and 19% for predicting no change", "least_change_taken_as_resolved": "7%"}, "dielectric constant κ": {"bar": "missed, with an error in a change of 37% (45% among films), against a bar of 15% and 90% for predicting no change", "least_change_taken_as_resolved": "57%"}, "mean bond length": {"bar": "missed, with an error in a change of 2.7% among films, against a bar of 2% and 22% for predicting no change", "least_change_taken_as_resolved": "4%"}, "mean coordination number": {"bar": "missed, with an error in a change of 13% (15% among films), against a bar of 10% and 69% for predicting no change", "least_change_taken_as_resolved": "17%"}}}, "atoms_in_the_cell": {"Ga": 20, "O": 53, "Zn": 23}, "density_g_per_cm3": 5.261, "youngs_modulus_gpa": 93.439, "mean_coordination": 4.209, "mean_bond_length_angstrom": 1.923, "formation_energy_ev_per_atom": -1.783, "bulk_modulus_gpa": 96.28, "shear_modulus_gpa": 34.911, "failures": [], "structure_from_the_learned_potential": {"cubic_cell_side_angstrom": 10.61, "positions_angstrom": {"Ga": [[0.623, 9.313, 9.238], [2.191, 6.58, 8.013], [3.923, 7.481, 5.169], [5.869, 0.39, 0.927], [8.54, 9.659, 7.408], [8.931, 7.34, 5.202], [0.21, 0.779, 6.916], [0.376, 0.265, 1.41], [0.415, 2.66, 4.003], [3.232, 0.663, 10.281], [4.932, 0.74, 5.546], [6.358, 9.399, 3.896], [6.405, 7.816, 7.3], [5.215, 3.473, 6.31], [2.924, 9.518, 7.341], [4.498, 5.663, 1.371], [2.415, 0.329, 4.123], [1.085, 5.145, 1.518], [5.326, 2.596, 3.236], [9.313, 3.899, 10.258]], "O": [[3.133, 7.753, 6.825], [5.704, 4.934, 0.085], [7.931, 2.622, 9.727], [0.644, 5.95, 7.284], [4.126, 1.284, 3.924], [8.556, 2.782, 6.509], [9.549, 1.296, 0.925], [3.204, 5.145, 8.515], [9.171, 2.395, 3.84], [5.148, 1.521, 10.062], [2.739, 6.322, 4.393], [9.953, 8.003, 9.474], [2.24, 9.315, 3.291], [8.573, 4.219, 1.306], [1.372, 3.892, 2.886], [6.676, 9.673, 7.38], [8.39, 7.742, 7.022], [3.859, 10.074, 8.86], [5.26, 1.73, 7.028], [3.47, 10.273, 5.774], [4.771, 8.52, 3.895], [2.788, 5.354, 0.815], [0.275, 6.647, 2.032], [0.055, 7.566, 4.899], [2.53, 2.32, 10.551], [2.075, 7.949, 9.241], [6.69, 9.838, 2.159], [1.431, 10.37, 10.553], [0.749, 2.358, 7.729], [9.054, 4.776, 8.595], [9.401, 10.538, 6.022], [4.082, 3.69, 2.47], [9.59, 10.525, 8.649], [8.215, 5.694, 4.898], [4.622, 7.609, 0.892], [6.04, 4.483, 7.553], [6.894, 10.139, 10.163], [10.193, 9.266, 1.922], [5.659, 7.399, 8.919], [0.51, 4.014, 5.376], [0.455, 4.376, 10.546], [7.957, 7.363, 0.939], [1.18, 9.933, 7.548], [5.825, 5.755, 2.668], [6.582, 0.315, 4.852], [7.779, 8.223, 4.047], [1.229, 1.351, 5.24], [3.524, 3.709, 5.673], [6.448, 2.039, 1.846], [1.34, 1.268, 2.69], [5.612, 6.976, 5.889], [6.215, 3.307, 4.694], [4.083, 10.472, 1.141]], "Zn": [[8.436, 2.402, 2.039], [9.935, 7.465, 0.649], [6.517, 8.205, 10.594], [8.506, 0.711, 10.029], [3.85, 8.248, 9.876], [0.728, 8.166, 3.201], [2.027, 2.979, 6.467], [6.506, 6.341, 4.282], [3.795, 8.86, 2.209], [10.193, 3.874, 7.163], [8.192, 3.848, 4.896], [7.57, 3.468, 8.003], [7.314, 5.612, 1.439], [0.982, 5.925, 5.291], [9.668, 6.583, 8.253], [5.089, 5.472, 8.897], [8.222, 1.257, 5.277], [2.309, 4.056, 9.808], [6.124, 3.076, 0.001], [5.707, 0.384, 8.55], [3.106, 4.514, 3.944], [2.555, 2.626, 1.802], [8.359, 8.889, 2.189]]}}, "structure_relaxed_by_dft": {"cubic_cell_side_angstrom": 10.574, "positions_angstrom": {"Ga": [[0.627, 9.272, 9.204], [2.166, 6.526, 7.983], [3.886, 7.458, 5.134], [5.847, 0.394, 0.92], [8.498, 9.628, 7.363], [8.911, 7.326, 5.193], [0.188, 0.786, 6.929], [0.388, 0.269, 1.405], [0.427, 2.633, 3.992], [3.22, 0.659, 10.234], [4.933, 0.749, 5.535], [6.334, 9.364, 3.879], [6.359, 7.793, 7.272], [5.203, 3.497, 6.288], [2.923, 9.474, 7.31], [4.482, 5.639, 1.375], [2.419, 0.323, 4.12], [1.079, 5.13, 1.513], [5.325, 2.608, 3.227], [9.276, 3.86, 10.236]], "O": [[3.099, 7.701, 6.801], [5.698, 4.928, 0.081], [7.89, 2.601, 9.699], [0.605, 5.899, 7.267], [4.104, 1.319, 3.925], [8.559, 2.734, 6.511], [9.539, 1.319, 0.909], [3.191, 5.087, 8.457], [9.145, 2.372, 3.834], [5.115, 1.531, 10.022], [2.704, 6.316, 4.326], [9.884, 8.001, 9.432], [2.231, 9.279, 3.277], [8.555, 4.207, 1.324], [1.376, 3.876, 2.877], [6.624, 9.661, 7.312], [8.337, 7.714, 7.012], [3.853, 10.024, 8.832], [5.231, 1.751, 7.019], [3.489, 10.213, 5.744], [4.748, 8.493, 3.874], [2.77, 5.364, 0.792], [0.242, 6.615, 2.047], [0.078, 7.556, 4.917], [2.497, 2.306, 10.515], [2.043, 7.884, 9.231], [6.667, 9.79, 2.133], [1.436, 10.328, 10.514], [0.773, 2.363, 7.741], [9.003, 4.76, 8.584], [9.388, 10.469, 5.971], [4.085, 3.696, 2.428], [9.557, 10.529, 8.587], [8.209, 5.669, 4.901], [4.617, 7.585, 0.89], [6.045, 4.507, 7.521], [6.866, 10.11, 10.105], [10.167, 9.24, 1.918], [5.613, 7.39, 8.898], [0.5, 3.99, 5.362], [0.453, 4.35, 10.507], [7.938, 7.342, 0.928], [1.184, 9.899, 7.522], [5.814, 5.732, 2.67], [6.566, 0.349, 4.794], [7.764, 8.205, 4.037], [1.243, 1.344, 5.253], [3.512, 3.741, 5.651], [6.436, 2.033, 1.836], [1.342, 1.264, 2.694], [5.567, 6.936, 5.869], [6.22, 3.331, 4.681], [4.059, 10.454, 1.151]], "Zn": [[8.406, 2.388, 2.045], [9.911, 7.444, 0.639], [6.486, 8.184, 10.573], [8.48, 0.702, 9.998], [3.822, 8.199, 9.844], [0.733, 8.124, 3.201], [2.033, 2.963, 6.441], [6.478, 6.271, 4.298], [3.778, 8.828, 2.19], [10.187, 3.885, 7.178], [8.22, 3.829, 4.903], [7.545, 3.452, 7.974], [7.298, 5.601, 1.433], [0.973, 5.887, 5.259], [9.593, 6.561, 8.233], [5.065, 5.458, 8.869], [8.213, 1.232, 5.247], [2.288, 4.025, 9.758], [6.098, 3.074, 0.009], [5.697, 0.395, 8.519], [3.094, 4.502, 3.91], [2.56, 2.608, 1.799], [8.341, 8.854, 2.187]]}}, "run_times": ["melt and quench on the learned potential PET-MAD-S 1.6 (with VASP's single points, to correct its pressure), 4 runs (96 to 103 atoms): 2,664 to 4,706 s each on 16 vCPUs (AMD EPYC).", "r²SCAN+rVV10 relaxation in VASP, 6 runs (96 to 103 atoms): 493 to 3,075 s each on 16 vCPUs (AMD EPYC, Intel Xeon).", "r²SCAN response to a field in VASP, 4 runs (96 to 103 atoms): 1,327 to 2,853 s each on 16 vCPUs (AMD EPYC, Intel Xeon).", "r²SCAN+rVV10 force constants in VASP, 4 runs (96 to 103 atoms): 959 to 2,472 s each on 16 vCPUs (AMD EPYC, Intel Xeon).", "r²SCAN+rVV10 elastic constants in VASP, with no result: 1,980 s on 16 vCPUs (AMD EPYC).", "HSE06 levels in VASP, 4 runs (96 to 103 atoms): 279 to 628 s each on 16 vCPUs (AMD EPYC).", "r²SCAN optical spectrum in VASP, 4 runs (96 to 103 atoms): 1,528 to 2,375 s each on 16 vCPUs (AMD EPYC).", "r²SCAN+rVV10 elastic constants in VASP, 5 runs (96 to 103 atoms): 1,731 to 2,718 s each on 16 vCPUs (AMD EPYC, Intel Xeon).", "melt and quench on the learned potential PET-MAD-S 1.6, 2 runs (96 atoms): 5,870 to 8,050 s each on 4 vCPUs (AMD EPYC)."]}